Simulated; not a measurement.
{"formula": "Li4Sr3Ge2N6", "space_group": "C2/m", "property": "refractive index and optical absorption", "method": {"name": "r²SCAN by independent particles, moved to HSE06's gap, without excitons, local fields, phonons or spin–orbit coupling", "program": "dft", "known_error": "In our tests on 54 crystals with direct gaps over 1.2 eV, it missed the refractive index measured below the gap by 3% on average, while Abbe numbers were about a quarter too high, and absorption near the edge was often only half the measured."}, "notes": ["The onsets share the error of HSE06's gap. In our tests on 150 semiconductors to which it gave 1 to 4 eV, HSE06 missed the measured gap by 0.3 eV on average, and was up to about 1 eV too narrow in ionic ones.", "Coordinates of k are in the reciprocal axes of the conventional cell.", "The remaining notes are on the crystal's structure and ground state.", "The gap in r²SCAN is typically 20 to 30% too narrow, by our tests."], "structure": {"cell": {"a": 6.142, "b": 9.992, "c": 6.307, "beta": 91.37}, "sites": [["Li", "8j", 0.1371, 0.3206, 0.8811], ["Sr", "2a", 0, 0, 0], ["Sr", "4h", 0, 0.1901, 0.5], ["Ge", "4i", 0.3881, 0, 0.6792], ["N", "4i", 0.3013, 0, 0.3695], ["N", "8j", 0.2038, 0.3441, 0.1982]], "relaxed_in": "r²SCAN", "starting_structure": "a measured one from the Crystallography Open Database"}, "values": {"refractive_index_at_long_wavelengths": 2.19, "electronic_permittivity": 4.82, "refractive_index_at_589_nm": 2.28, "refractive_index_at_589_nm_by_polarisation": {"at 36° from c": 2.22, "at 35° from a": 2.3, "along b": 2.32}, "birefringence_at_long_wavelengths": 0.074, "birefringence_at_589_nm": 0.094, "abbe_number": 19, "onset_of_direct_absorption_at_1_per_μm_eV": 3.63, "onset_above_band_gap_eV": 0.23, "onset_of_direct_absorption_at_10_per_μm_eV": 4.23, "direct_absorption_at_589_nm_per_μm": 0, "efficiency_of_an_ideal_solar_cell_0.5_μm_thick_by_direct_absorption_percent": 0.7}, "ground_state": {"method": "r²SCAN", "program": "dft", "energy_above_hull_meV_per_atom": 0, "magnetic_order": "none"}, "notes_on_the_results": {"notes": ["Every transition is moved up by 0.68 eV, which makes the least direct gap 3.62 eV, as in HSE06. The band gap in HSE06 is 3.40 eV, and without phonons nothing is absorbed between the two.", "The transition across r²SCAN's least direct gap, at the zone-boundary point k = (0, 1, 0), is allowed: its Kane energy 2|p|²/m is 1.2 eV, as a mean over polarisations.", "Some polarisation reaches 1 per μm at 3.62 eV, and at 3.87 eV all of them do, a spread of 0.25 eV.", "Up to 11 eV, the mean ε₂, smoothed, has peaks of 5.7 at 5.4 eV, 5.6 at 6.7 eV and 6.0 at 8.0 eV."]}, "run_times": {"this_property": ["HSE06 single point with band energies (15 atoms, 48 k-points, bands at 3 k-points): 72 s on 16 vCPUs (AMD EPYC).", "r²SCAN single point with independent-particle optics, 2 runs (15 atoms, 96 k-points): 13 s (1 k-point for the optics, 39 empty bands) and 3.7 min (59 empty bands) on 4 vCPUs (Intel Xeon).", "Together these used 35 vCPU-minutes."]}}